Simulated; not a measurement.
{"formula": "SrMg3Si3", "space_group": "Cmcm", "property": "Bader charges", "method": {"name": "r²SCAN, with Bader's analysis of the density", "program": "our DFT code", "known_error": "In our tests on over 100 crystals, our DFT code's and VASP's mean charges of an element differed by 0.01 e in the median, and by about 0.3 e at most, in perchlorates, where our DFT code's match a calculation with all the electrons."}, "notes": ["Sites are numbered by element in the order of the structure's list, and are given only where an element's atoms differ by 0.05 e or more.", "A Bader charge is not an oxidation state: in a salt it's usually smaller, and in an alloy it also counts how the atoms share the space.", "Our own script averages the atoms' charges, and gives any maximum of the density on a bond between two like atoms of a non-metal or metalloid to those atoms.", "Electrons between the atoms, as in an electride, count as an atom's unless the density has a maximum there."], "structure": {"cell": {"a": 4.543, "b": 30.3, "c": 4.476}, "sites": [["Sr", "4c", 0, 0.0561, 0.25], ["Mg", "4c", 0, 0.6458, 0.25], ["Mg", "4c", 0, 0.7496, 0.25], ["Mg", "4c", 0, 0.8538, 0.25], ["Si", "4c", 0, 0.1979, 0.25], ["Si", "4c", 0, 0.4048, 0.25], ["Si", "4c", 0, 0.483, 0.25]], "relaxed_in": "r²SCAN", "starting_structure": "a calculated one, made by putting other elements into a structure from the Materials Project or the Crystallography Open Database and relaxing it with the learned potential PET-OMat"}, "values": {"mean_charges_e": {"Sr": 1.35, "Mg": 1.54, "Si": -1.99}, "charges_of_unlike_sites_e": {"Si1": -3.12, "Si2": -2.12, "Si3": -0.72}, "mean_basin_volumes_Å3": {"Sr": 19.5, "Mg": 7.2, "Si": 37.7}}, "ground_state": {"method": "r²SCAN", "program": "our DFT code", "energy_above_hull_meV_per_atom": 4, "magnetic_order": "none"}, "run_times": {"this_property": ["Our DFT code, r²SCAN single point with Bader charges (14 atoms, 288 k-points): 15 s on 16 vCPUs (AMD EPYC)."]}}